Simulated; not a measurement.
{"formula": "SnTe", "space_group": "P6_3/mmc", "property": "Mössbauer parameters", "of": {"nucleus": "119Sn"}, "method": {"name": "r²SCAN+rVV10", "program": "dft", "known_error": "In our tests its isomer shifts missed 27 measured ones by 0.12 mm/s on average, and its splittings were typically a quarter off, and too large for tin(II)."}, "notes": ["The parameters are for atoms at rest. Velocities are for the γ ray of 23.87 keV. The splitting has the sign of eQVzz, for the excited level's tabulated quadrupole moment Q of −132 mb (Stone, IAEA, INDC(NDS)-0833, 2021).", "The isomer shift is against CaSnO₃ or SnO₂, from the density at the nucleus by a straight line that is fitted to the measured shifts of 27 sites. How well it ranks similar crystals hasn't been tested.", "Spin–orbit coupling is left out, which can move the gradients at and beside Sn and Te. In our tests it moved some heavy elements' by next to nothing, and Bi's in Bi₂Se₃ by over half."], "values": {"sites": {"Sn": {"isomer_shift_mm_per_s": 3.57, "quadrupole_splitting_mm_per_s": 0.07, "Vzz_1e21_V_per_m2": -0.79, "asymmetry": 0, "Vzz_axis": "along c"}}}, "structure": {"cell": {"a": 4.345, "c": 7.881}, "sites": [["Sn", "2a", 0, 0, 0], ["Te", "2c", "1/3", "2/3", 0.25]], "relaxed_in": "r²SCAN+rVV10", "starting_structure": "a calculated one from the Alexandria database"}, "ground_state": {"method": "r²SCAN+rVV10", "program": "dft", "energy_above_hull_meV_per_atom": 68, "magnetic_order": "none"}, "notes_on_the_results": {"notes": ["By Löwdin's projections, Sn's valence shell holds 1.90 s and 1.93 p electrons, of which the p orbital along the axis of Vzz holds 0.64 electrons, and the two across it 0.64 each on average. These counts move charge from anions to cations, so they compare only between sites with like neighbours, and to about 0.03 electron. In our tests an imbalance of under 0.2 electron followed the gradient poorly. In a few test crystals an s electron was worth about +3.6 mm/s of shift, and a p electron −0.4.", "The remaining notes are on the crystal's structure and ground state.", "The crystal lies 68 meV per atom above another structure of this formula, a measured one (COD 4031692) in space group Fm-3m."]}, "run_times": {"this_property": ["r²SCAN+rVV10 single point with electric field gradients, 2 runs (4 atoms): 5 s (3,971 k-points) and 13 s (9,464 k-points) on 16 vCPUs (Intel Xeon).", "r²SCAN+rVV10 single point (4 atoms, 2,025 k-points): 23 s on 4 vCPUs (Intel Xeon).", "Together these used 6.3 vCPU-minutes."]}}